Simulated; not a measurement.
{"series": "A molecule breaks one of a surface atom's bonds (the proton's relay: none; the surface: Ge(110), with one F on each top Ge atom; the site: 1; the bond: to *GeF (a chain bond); the atom's end groups: F; the atom's bonds to the solid: 3)", "what_changes": "the etchant", "about": "These values are gathered from the members' own records, and the series may have further members that aren't given here. A pair of members is compared in the methods that have both. The methods disagree on it if two put it in opposite orders, each by more than any stated margin, and it's otherwise too close to tell if one is within that margin. Signs are counted likewise. A percentage is null where the mean size is within the margin. Agreement between methods doesn't show that they're right.", "quantities": [{"quantity": "the adsorption energy, in eV", "methods_and_checks": ["Plane-wave PAW DFT on slabs in the DFT code, with no zero-point terms. A learned potential proposed the structures, r²SCAN+rVV10 converged them, and any other method is a single point on those. Where 17 saddles from the same search were set against experiments, mostly for small molecules on silicon and metals, r²SCAN+rVV10's energy from the gas was off by 0.38 eV on average (70% of their mean size), and too low in 16. Against seven measured activation energies of eliminations from silanes, halodisilanes and germanes in the gas, r²SCAN+rVV10 with zero-point terms was off by 0.18 eV on average (8%), and missed our mark on the changes between like reactions (0.28 eV off, or about 100% of their mean size). On those molecules ωB97M-V (7%) and CCSD(T) (5%) met our marks. The highest step of one atom's removal didn't predict the measured activation energies of eight whole etches of Si and SiO₂, and missed our mark. Three of those, all by halogens or their atoms, had a stage for which no path to a stable product was found, and the other five were off by 0.8 eV on average (about 80%). RPBE has no dispersion term, so can put a state that dispersion binds, as it does a large adsorbed molecule, far too high. The methods' agreement is therefore also counted without it. A value “on a cluster” is a hybrid's on the slab, corrected to the named method on a cluster that is cut from it, and so isn't independent of that hybrid's."], "members": [{"member": "Cl₂", "note": "Its own record lists a doubt.", "r²SCAN+rVV10": -0.36, "HSE06-D3(BJ)": -0.28, "rev-vdW-DF2": -0.26, "RPBE": 0.25, "ωB97M-V on a cluster": -0.32}]}, {"quantity": "the reaction energy, in eV", "methods_and_checks": ["Plane-wave PAW DFT on slabs in the DFT code, with no zero-point terms. A learned potential proposed the structures, r²SCAN+rVV10 converged them, and any other method is a single point on those. Where 17 saddles from the same search were set against experiments, mostly for small molecules on silicon and metals, r²SCAN+rVV10's energy from the gas was off by 0.38 eV on average (70% of their mean size), and too low in 16. Against seven measured activation energies of eliminations from silanes, halodisilanes and germanes in the gas, r²SCAN+rVV10 with zero-point terms was off by 0.18 eV on average (8%), and missed our mark on the changes between like reactions (0.28 eV off, or about 100% of their mean size). On those molecules ωB97M-V (7%) and CCSD(T) (5%) met our marks. The highest step of one atom's removal didn't predict the measured activation energies of eight whole etches of Si and SiO₂, and missed our mark. Three of those, all by halogens or their atoms, had a stage for which no path to a stable product was found, and the other five were off by 0.8 eV on average (about 80%). RPBE has no dispersion term, so can put a state that dispersion binds, as it does a large adsorbed molecule, far too high. The methods' agreement is therefore also counted without it. A value “on a cluster” is a hybrid's on the slab, corrected to the named method on a cluster that is cut from it, and so isn't independent of that hybrid's."], "members": [{"member": "Cl₂", "note": "Its own record lists a doubt. It's to the lowest product found. The path's own is -1.87 eV in r²SCAN+rVV10. The lowest product also has Ge57–F73 formed, which its energy includes.", "r²SCAN+rVV10": -2.13, "HSE06-D3(BJ)": -1.91, "rev-vdW-DF2": -1.68, "RPBE": -0.55, "ωB97M-V on a cluster": -2.09}]}]}